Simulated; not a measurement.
{"formula": "La3Ag2Zn", "space_group": "P4/mmm", "property": "electric field gradients and quadrupole couplings", "method": {"name": "r²SCAN", "program": "dft", "known_error": "In our tests on 74 crystals, 83 quadrupole couplings of various elements lay typically 10% from the measured ones, and within 25% four times in five, though small ones can be far off."}, "notes": ["The gradients are for atoms at rest. Vzz is the tensor's principal value of largest size. A coupling is the size of eQVzz/h, for the isotope's tabulated quadrupole moment Q (Stone, IAEA, INDC(NDS)-0833, 2021). A site's number counts its element's sites in the structure's order."], "caution": "Some of these results are doubtful; see the notes after them.", "values": {"sites": {"La1": {"Vzz_1e21_V_per_m2": -2.7, "asymmetry": 0.0, "Vzz_axis": "along c", "isotope": "139La", "quadrupole_coupling_size_MHz": 13.5, "highest_NQR_line_MHz": 2.88}, "La2": {"Vzz_1e21_V_per_m2": 4.17, "asymmetry": 0.0, "Vzz_axis": "along c (towards a neighbouring La)", "isotope": "139La", "quadrupole_coupling_size_MHz": 20.8, "highest_NQR_line_MHz": 4.46}, "Ag": {"Vzz_1e21_V_per_m2": -0.36, "asymmetry": 0.0}, "Zn": {"Vzz_1e21_V_per_m2": 1.01, "asymmetry": 0.0, "isotope": "67Zn", "quadrupole_coupling_size_MHz": 2.99, "highest_NQR_line_MHz": 0.897}}}, "structure": {"cell": {"a": 3.804, "c": 11.31}, "sites": [["La", "1a", 0, 0, 0], ["La", "2g", 0, 0, 0.3414], ["Ag", "2h", 0.5, 0.5, 0.1702], ["Zn", "1d", 0.5, 0.5, 0.5]], "relaxed_in": "r²SCAN", "starting_structure": "a calculated one from the Alexandria database"}, "ground_state": {"method": "r²SCAN", "program": "dft", "energy_above_hull_meV_per_atom": 2, "magnetic_order": "none"}, "notes_on_the_results": {"notes": ["At Ag and Zn, a coarser mesh of k-points may change the gradient by up to a quarter, or by 0.04 × 10²¹ V/m² where it is small."]}, "run_times": {"this_property": ["r²SCAN single point with electric field gradients (6 atoms, 2,250 k-points): 13 s on 16 vCPUs (AMD EPYC).", "r²SCAN single point with electric field gradients (6 atoms, 1,152 k-points): 19 s on 4 vCPUs (AMD EPYC).", "Together these used 4.7 vCPU-minutes."]}}